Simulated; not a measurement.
{"formula": "TiTaMnFe", "space_group": "P4mm", "property": "Bader charges", "method": {"name": "r²SCAN, with Bader's analysis of the density", "program": "our DFT code", "known_error": "In our tests on over 100 crystals, our DFT code's and VASP's mean charges of an element differed by 0.01 e in the median, and by about 0.3 e at most, in perchlorates, where our DFT code's match a calculation with all the electrons."}, "notes": ["A Bader charge is not an oxidation state: in a salt it's usually smaller, and in an alloy it also counts how the atoms share the space.", "Our own script averages the atoms' charges, and gives any maximum of the density on a bond between two like atoms of a non-metal or metalloid to those atoms.", "Electrons between the atoms, as in an electride, count as an atom's unless the density has a maximum there.", "The values leave out spin–orbit coupling.", "The remaining notes are on the crystal's structure and ground state.", "r²SCAN puts the magnetic metals Cr, Fe and Co too low in energy beside many of their compounds, so one that has been made can seem unstable, most of all where that element is among its competing phases."], "caution": "The crystal's structure or ground state is in some doubt; see the notes after the results.", "structure": {"cell": {"a": 3.008, "c": 5.976}, "sites": [["Ti", "1a", 0, 0, 0], ["Ta", "1a", 0, 0, 0.4958], ["Mn", "1b", 0.5, 0.5, 0.2468], ["Fe", "1b", 0.5, 0.5, 0.7499]], "relaxed_in": "r²SCAN", "starting_structure": "a calculated one from the Alexandria database"}, "values": {"mean_charges_e": {"Ti": 1.27, "Ta": 0.75, "Mn": -0.92, "Fe": -1.1}, "mean_basin_volumes_Å3": {"Ti": 9.8, "Ta": 14.3, "Mn": 14.7, "Fe": 15.3}}, "ground_state": {"method": "r²SCAN", "program": "our DFT code", "energy_above_hull_meV_per_atom": 35, "magnetic_order": "ferrimagnetic", "kind_of_order_is_decided_in_this_method": false}, "notes_on_the_results": {"notes": ["The remaining notes are on the crystal's structure and ground state.", "The magnetic order is undecided, since the lowest states are too close to rank with confidence. DFT often gives a metal weak moments that the real one lacks, so this one's may not be real."]}, "run_times": {"this_property": ["Our DFT code, r²SCAN single point with Bader charges, 2 runs (4 atoms, 3,888 k-points, spin-polarised): 2.6 to 5.8 min each on 4 vCPUs (Intel Xeon)."]}}